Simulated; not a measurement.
{"formula": "Na4Zr2Si3O12", "space_group": "R-3c", "property": "band gap under pressure", "method": {"name": "r²SCAN, from cells of slightly less and more volume with the shape and atoms relaxed, at 0 K", "program": "dft", "known_error": "In our tests of r²SCAN on nine mostly stiff crystals without moments, the gap's dE/d ln V was on average 1.0 eV from the measured one and its dE/dP 7 meV per GPa, though a soft crystal's error per GPa can be many times that."}, "notes": ["The remaining notes are on the crystal's structure and ground state.", "A measured crystal that otherwise matches it is reported with a distortion to a lower symmetry, which the calculated one lacks.", "The gap in r²SCAN is typically 20 to 30% too narrow, by our tests."], "caution": "Some of these results are doubtful; see the notes after them.", "structure": {"cell": {"a": 9.225, "c": 21.987}, "sites": [["Na", "6b", 0, 0, 0], ["Na", "18e", 0.3675, 0, 0.25], ["Zr", "12c", 0, 0, 0.146], ["Si", "18e", 0.7022, 0, 0.25], ["O", "36f", 0.012, 0.2003, 0.6902], ["O", "36f", 0.0176, 0.1844, 0.417]], "relaxed_in": "r²SCAN", "starting_structure": "a measured one from the Crystallography Open Database"}, "values": {"gap_slope_with_pressure_meV_per_GPa": null, "gap_slope_with_log_volume_eV": null, "least_direct_gap_slope_with_log_volume_eV": null, "hydrostatic_bulk_modulus_GPa": 96.3}, "ground_state": {"method": "r²SCAN", "program": "dft", "energy_above_hull_meV_per_atom": 2, "band_gap_eV": 5.07, "magnetic_order": "none"}, "notes_on_the_results": {"notes": ["With 2% less and more volume (steps of 0.02 in ln V), and the shape and atoms relaxed, the pressure changes by +2.01 and −1.85 GPa, which is a bulk modulus of 96.3 GPa. Each 1% of volume changes a by 0.19% and c by 0.63%.", "The r²SCAN gap changes by +63 meV when squeezed and by −75 meV when stretched. Those make no single slope. The squeezed side alone gives a dE/d ln V of −3.17 eV and the stretched side −3.74, and neither counts as a result.", "The least direct gap changes by +63 meV when squeezed and by −75 meV when stretched. Those make no single slope. The squeezed side alone gives a dE/d ln V of −3.17 eV and the stretched side −3.74, and neither counts as a result.", "Its elastic constants didn't settle whether the structure is mechanically stable, and these results are for it with its symmetry kept.", "The remaining notes are on the crystal's structure and ground state.", "The crystal's relaxation began in space group R3c with 42 atoms in the primitive cell, and ended within 0.03 Å of the higher symmetry of space group R-3c."]}, "run_times": {"this_property": ["r²SCAN relaxation in a fixed cell, 5 runs (42 atoms, 4×4×4 k-mesh): from 17 s (1 step) to 50 s (6 steps) on 16 vCPUs (AMD EPYC), summing to 2.7 min.", "r²SCAN single point with band energies, 3 runs (42 atoms, bands at 24 k-points): from 13 s to 18 s (both of those: 3×3×3 k-mesh) on 16 vCPUs (AMD EPYC), summing to 48 s.", "Together these used 56 vCPU-minutes."]}}